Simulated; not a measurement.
{"formula": "Ba2CaPt4Sn3", "space_group": "P-4m2", "property": "Bader charges", "method": {"name": "r²SCAN, with Bader's analysis of the density", "program": "our DFT code", "known_error": "In our tests on over 100 crystals, our DFT code's and VASP's mean charges of an element differed by 0.01 e in the median, and by about 0.3 e at most, in perchlorates, where our DFT code's match a calculation with all the electrons."}, "notes": ["Sites are numbered by element in the order of the structure's list, and are given only where an element's atoms differ by 0.05 e or more.", "A Bader charge is not an oxidation state: in a salt it's usually smaller, and in an alloy it also counts how the atoms share the space.", "Our own script averages the atoms' charges, and gives any maximum of the density on a bond between two like atoms of a non-metal or metalloid to those atoms.", "Electrons between the atoms, as in an electride, count as an atom's unless the density has a maximum there.", "The values leave out spin–orbit coupling."], "values": {"mean_charges_e": {"Ba": 1.3, "Ca": 1.33, "Pt": -1.26, "Sn": 0.37}, "charges_of_unlike_sites_e": {"Pt1": -1.02, "Pt2": -1.06, "Pt3": -1.49, "Sn1": 0.04, "Sn2": 0.54}, "mean_basin_volumes_Å3": {"Ba": 26.3, "Ca": 13.6, "Pt": 28.8, "Sn": 22.7}}, "structure": {"cell": {"a": 4.745, "c": 11.086}, "sites": [["Ba", "2g", 0, 0.5, 0.2633], ["Ca", "1a", 0, 0, 0], ["Pt", "1c", 0.5, 0.5, 0.5], ["Pt", "1d", 0, 0, 0.5], ["Pt", "2g", 0, 0.5, 0.8595], ["Sn", "1b", 0.5, 0.5, 0], ["Sn", "2g", 0, 0.5, 0.6162]], "relaxed_in": "r²SCAN", "starting_structure": "a calculated one from the Alexandria database"}, "ground_state": {"method": "r²SCAN", "program": "our DFT code", "energy_above_hull_meV_per_atom": 69, "magnetic_order": "none"}, "run_times": {"this_property": ["Our DFT code, r²SCAN single point with Bader charges (10 atoms, 384 k-points): 56 s on 4 vCPUs (AMD EPYC)."]}}